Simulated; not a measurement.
{"material": "amorphous Si₅₅Zr₂₅Ti₂₀ oxide", "nominal_atomic_percent": {"O": 66.67, "Si": 18.33, "Ti": 6.67, "Zr": 8.33}, "how_its_cells_were_made": "The learned potential PET-MAD-S 1.6 cooled 6 melts of about 100 atoms (starting temperature 3800 to 4300 K) at 84 to 94 K/ps, with its pressure corrected to DFT's, to 45% of their starting temperature, and then to 300 K in a few ps. VASP, in r²SCAN+rVV10 without spin, then relaxed each glass's atoms and volume at 0 K. Springs kept the hot anions from pairing. So fast a quench leaves more disorder than a real glass has, and the composition may really crystallise or unmix.", "cell": "Number 4 of 6. One cell's values scatter about the glass's.", "atoms_in_the_cell": {"O": 66, "Si": 18, "Ti": 7, "Zr": 8}, "structure": {"method": "A learned potential's quench, last relaxed in r²SCAN+rVV10 by our DFT code.", "cubic_cell_side_angstrom": 10.891, "positions_angstrom": {"O": [[4.88, 5.42, 5.61], [10.82, 9.94, 6.55], [9.19, 3.45, 0.89], [4.01, 9.63, 8.27], [0.43, 4.89, 0.5], [0.61, 8.65, 4.45], [1.85, 4.84, 7.24], [9.27, 6.71, 0.39], [4.18, 2.27, 1.5], [6.98, 4.14, 4.69], [4.25, 8.26, 0.02], [7.02, 6.91, 3.23], [0.64, 0.26, 9.11], [1.06, 5.06, 4.25], [10.32, 10.42, 0.52], [3.59, 2.16, 5.58], [2.44, 6.38, 10.66], [2.67, 3.97, 9.78], [4.78, 5.02, 10.84], [6.37, 2.06, 6.83], [9.81, 4.18, 9.37], [2.85, 7.27, 5.62], [1.7, 0.44, 5.44], [10.81, 6.53, 6.07], [0.45, 2.35, 10.64], [8.13, 9.08, 1.34], [6.41, 7.0, 0.72], [9.52, 4.27, 5.63], [7.63, 4.1, 7.35], [7.63, 6.25, 5.85], [3.52, 10.67, 1.64], [9.4, 8.05, 3.39], [5.64, 10.59, 6.03], [0.89, 2.7, 5.73], [5.29, 8.91, 2.33], [9.4, 5.63, 2.8], [7.34, 5.1, 10.12], [4.1, 3.84, 7.55], [9.77, 0.71, 4.97], [2.79, 1.07, 10.42], [7.19, 2.21, 9.3], [6.28, 8.09, 7.26], [9.09, 1.8, 7.44], [6.72, 4.64, 1.82], [1.23, 8.78, 10.36], [9.05, 0.28, 2.64], [7.55, 9.75, 4.48], [6.8, 10.55, 8.84], [3.85, 6.72, 8.25], [3.31, 9.51, 4.09], [8.83, 8.48, 6.44], [1.64, 8.42, 7.64], [4.42, 6.51, 2.27], [10.84, 6.62, 9.26], [2.26, 2.36, 3.38], [9.21, 2.83, 3.44], [8.5, 6.86, 8.22], [2.78, 4.35, 1.57], [4.49, 3.8, 3.6], [7.28, 1.39, 4.42], [7.9, 0.57, 0.26], [1.75, 2.3, 8.23], [9.82, 9.22, 9.08], [5.3, 0.24, 3.52], [5.34, 0.75, 10.69], [0.82, 7.29, 1.87]], "Si": [[10.44, 3.68, 10.78], [8.79, 1.36, 3.84], [3.4, 3.21, 2.55], [6.43, 10.88, 4.65], [7.69, 7.43, 6.93], [6.28, 5.37, 0.39], [1.46, 1.55, 9.69], [6.8, 0.8, 10.0], [7.99, 4.68, 5.87], [5.01, 7.71, 1.31], [2.63, 3.72, 8.19], [4.27, 10.02, 2.93], [2.14, 1.93, 4.95], [0.04, 9.85, 10.03], [8.83, 10.51, 1.16], [3.17, 4.95, 0.11], [7.63, 2.49, 7.75], [3.98, 0.94, 0.62]], "Ti": [[8.29, 7.39, 2.03], [8.53, 4.14, 2.41], [0.58, 6.67, 0.18], [3.46, 6.02, 6.68], [0.39, 4.77, 5.85], [8.97, 5.82, 9.67], [5.67, 9.78, 7.64]], "Zr": [[9.51, 9.49, 4.82], [0.19, 6.8, 3.62], [5.15, 3.28, 5.84], [10.83, 1.05, 6.76], [10.56, 7.93, 7.7], [3.01, 8.2, 9.34], [5.59, 5.63, 3.65], [2.05, 9.21, 5.65]]}}, "density": {"method": "The volume that VASP's r²SCAN+rVV10 gave after the learned potential's quench.", "known_error": "It was 4% from the measured density (root mean square) in 45 oxide glasses and dense films.", "g_per_cm3": 3.38}, "thermal_conductivity": {"method": "Calculated by the harmonic theory of Allen and Feldman, in r²SCAN+rVV10 without spin, by our plane-wave PAW DFT code. That relaxed the cell's atoms again at its volume, to 0.003 eV/Å, and found its force constants by perturbation theory, at 500 eV and Γ. They were interpolated to 4×4×4 wavevectors, with the long-ranged forces of the Born charges. A mode's diffusivity sums its couplings to the others by the heat flux, and we gave that sum's delta function a Gaussian's standard deviation of 1.4 meV, which is four spacings of the lower half of the modes. The modes have Bose–Einstein statistics, and the structure is frozen at every temperature. Anharmonicity, the long free paths of sound waves, any electrons' heat and a film's interfaces are left out.", "known_error": "It usually reads low, and it failed its check on films. For about 55 bulk oxide glasses at room temperature, it gave a median 0.8 of the measured value, and 0.65 to 1.1 for eight in ten. About a quarter of those were measured as diffusivities, which we multiplied by our own heat capacities. For 19 oxide and nitride films the median was 0.8 too, but that range was 0.5 to 1.6, and it predicted the changes between one laboratory's films no better than assuming none. In–Zn and In–Ga–Zn oxides read 0.45 to 0.75, and no oxide of Hf or Zr could be checked. Other temperatures are nearly unchecked, and the cold values can be much lower still, as Si₃N₄'s was at 100 K.", "at_300_k_w_per_m_k": 0.925, "along_x_y_and_z_at_300_k_w_per_m_k": [0.916, 0.9, 0.959], "by_temperature_w_per_m_k": {"100 K": 0.467, "150 K": 0.646, "200 K": 0.77, "250 K": 0.859, "300 K": 0.925, "400 K": 1.01, "500 K": 1.07, "600 K": 1.1}}, "dielectric_response": {"method": "Perturbation theory in r²SCAN+rVV10 by our DFT code, on a shifted 2×2×2 mesh, with the ions' part from the harmonic modes at Γ. One soft mode can dominate that part in a cell.", "known_error": "These weren't themselves checked against measurements. In 356 oxide cells both constants were a median 2% above those of a method in VASP, whose static constant erred by about 25% against measured oxides. That one was 1.6 to 1.8 times too high for five of nine films with much La or Zr, and only 0.4 to 0.6 of the four highest measured constants, those of Nb₂O₅, SrTa₂O₆, LaLuO₃ and a bismuth borate.", "electronic_dielectric_constant": 3.27, "static_dielectric_constant": 10.5, "mean_born_charges_e": {"O": -2.03, "Si": 3.61, "Ti": 4.2, "Zr": 4.99}}, "run_times": ["r²SCAN+rVV10 relaxation, perturbation theory with a field and Allen–Feldman sums in our DFT code (99 atoms): 459 s on 16 vCPUs (AMD EPYC)."]}